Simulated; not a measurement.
{"formula": "RbTlCuCl5", "space_group": "C2/c", "property": "refractive index and optical absorption", "method": {"name": "r²SCAN+rVV10 by independent particles, moved to HSE06's gap, without excitons, local fields, phonons or spin–orbit coupling", "program": "dft", "known_error": "In our tests on 54 crystals with direct gaps over 1.2 eV, it missed the refractive index measured below the gap by 3% on average, while Abbe numbers were about a quarter too high, and absorption near the edge was often only half the measured."}, "notes": ["The onsets share the error of HSE06's gap. In our tests on 80 compounds of Cu or Ag, HSE06 missed the measured gap by 0.35 eV on average, and was usually too narrow.", "In our tests on five halides of Tl or Pb, HSE06's gap with the coupling was 0.4 to 1.0 eV narrower than the measured one.", "Coordinates of k are in the reciprocal axes of the conventional cell.", "The remaining notes are on the crystal's structure and ground state.", "r²SCAN binds monovalent Cu in halides too weakly against divalent Cu and the metal, by 0.3 to 0.5 eV for each Cu atom in our tests against measurement. So it makes the real CuCl, CuBr and CuI unstable, and halides with less Cu too stable.", "r²SCAN+rVV10 puts Cu's and Ag's filled d levels too high, so such a compound's gap is typically 1 to 2 eV too narrow, and can close."], "caution": "Some of these results are doubtful; see the notes after them.", "structure": {"cell": {"a": 8.606, "b": 11.616, "c": 9.769, "beta": 112.43}, "sites": [["Rb", "4e", 0, 0.3534, 0.25], ["Tl", "4a", 0, 0, 0], ["Cu", "4e", 0, 0.6939, 0.25], ["Cl", "4e", 0, 0.079, 0.25], ["Cl", "8f", 0.1075, 0.2103, 0.6049], ["Cl", "8f", 0.188, 0.4214, 0.931]], "relaxed_in": "r²SCAN+rVV10", "starting_structure": "a calculated one from the Alexandria database"}, "values": {"refractive_index_at_long_wavelengths": 2.63, "electronic_permittivity": 6.94, "refractive_index_at_589_nm": 1.71, "refractive_index_at_589_nm_by_polarisation": {"along b": 1.4, "at 38° from a": 1.7, "at 16° from c": 2.07}, "birefringence_at_long_wavelengths": 0.421, "birefringence_at_589_nm": 0.668, "abbe_number": null, "onset_of_direct_absorption_at_1_per_μm_eV": 0.88, "onset_above_band_gap_eV": 0.07, "onset_of_direct_absorption_at_10_per_μm_eV": 1.1, "direct_absorption_at_589_nm_per_μm": 33, "efficiency_of_an_ideal_solar_cell_0.5_μm_thick_by_direct_absorption_percent": 24.7}, "ground_state": {"method": "r²SCAN+rVV10", "program": "dft", "energy_above_hull_meV_per_atom": 67, "magnetic_order": "none"}, "notes_on_the_results": {"notes": ["Every transition is moved up by 0.57 eV, which makes the least direct gap 0.88 eV, as in HSE06. The band gap in HSE06 is 0.81 eV, and without phonons nothing is absorbed between the two.", "The transition across r²SCAN+rVV10's least direct gap, at a point near k = (0.04, 0, 0.03), is weak: its Kane energy 2|p|²/m is 0.19 eV, as a mean over polarisations. No transition at that point up to 3.0 eV higher has a mean Kane energy of 1 eV.", "The polarisations' onsets lie close together: their spread, from where one reaches 1 per μm to where all do, is 0.04 eV.", "Up to 8 eV, the mean ε₂, smoothed by 0.1 eV, has peaks of 7.7 at 1.6 eV, 1.3 at 4.3 eV and 2.4 at 5.5 eV.", "Light of 589 nm lies above the direct gap, so the index there is the real part of a complex one, which we haven't tested and which can change fast with the wavelength. The mean index doesn't rise from 656 nm to 486, where it is 1.88 and 0.75, so it has no Abbe number.", "Sunlight (AM1.5G) offers 54.1 mA/cm² above the band gap of 0.81 eV, of which a film 500 nm thick on a mirror, with no reflection at its front, absorbs 51.4 by direct transitions. With only the radiative loss of a perfect absorber with that gap, a film's efficiency would be 24.7%. That is as uncertain as the absorption near the edge.", "The shift exceeds the gap that it corrects, so the strength of the absorption near the edge is uncertain. If p, d or f levels of Tl form a band edge, spin–orbit coupling mixes them, which can brighten a weak or forbidden transition, though not one that parity forbids."]}, "run_times": {"this_property": ["HSE06 single point with band energies, 3 runs (16 atoms, 45 k-points): from 42 s (bands at 11 k-points) to 50 s (bands at 10 k-points) on 32 vCPUs (Intel Xeon), summing to 2.3 min.", "HSE06 single point (16 atoms, 45 k-points): 33 s on 32 vCPUs (Intel Xeon).", "r²SCAN+rVV10 single point with independent-particle optics (16 atoms, 84 k-points, 157 bands, k·p interpolation between the k-points): 30 s on 16 vCPUs (Intel Xeon).", "r²SCAN+rVV10 single point with independent-particle optics (16 atoms, 84 k-points, 1 k-point for the optics, 21 empty bands): 32 s on 16 vCPUs (Intel Xeon).", "Together these used 1.8 vCPU-hours."]}}